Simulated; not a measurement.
{"material": "Fm-3m ZrN(100) on P6₃/mmc Ta₃AlC₂(0001)", "family": "joints between two conductors", "design": {"substrate": "Ta3AlC2", "film": "ZrN", "fit": 1}, "method": "One abrupt interface between two stoichiometric slabs in vacuum, at 0 K, with the film strained to the substrate. Indices are on the axes of each space group's standard setting. Each crystal was relaxed beforehand in r²SCAN+rVV10 in VASP. The learned potential PET-MAD ranked its faces and endings, and with D3 chose the arrangement, and but for magnetic metals and some other magnets set the film's thinning and inner displacements and each slab's far face, which DFT holds as they are. r²SCAN+rVV10 in our DFT code (PAW, 480 eV, dipole correction) relaxed up to 6 Å on each side of the interface, and the same atoms of each slab alone, for up to three pairs of endings. The values are those of the pair with the highest work of separation less the cost of its two cuts, which is the potential's less what the bare slabs gain in DFT.", "check_against_measurements": {"summary": "The works were compared with published values for 30 pairs. The 6 pairs of solid elements, whose values rest on estimated surface energies, were 0.27 J/m² off (root mean square), but the 24 of a metal on a carbide, nitride or boride, mostly measured as liquid drops and then raised by 28% (the median by which the solid metals' calculated surface energies exceed their liquids' measured surface tensions), were 1.3 J/m² too high on average, and their differences hardly beat predicting none (1.15 against 1.26 J/m²). The work functions of 41 faces, nearly all of elements, were 0.31 eV off, and 0.11 eV too low on average. Works between other compounds, and the distance, are unchecked. About a fifth of the library was added after this comparison: most of its magnets, ordered alloys and semimetals, every crystal of over 24 atoms, and those with Pr, Nd or a noble gas.", "properties": {"work of separation": {"bar": "missed, with an error in a change of 1.18 J/m², against a bar of 0.45 and 1.44 for predicting no change", "least_change_taken_as_resolved": "1.45 J/m²"}, "contact potential": {"bar": "missed, with an error in a change of 0.41 eV, against a bar of 0.30 and 0.82 for predicting no change", "least_change_taken_as_resolved": "0.45 eV"}}}, "warnings": ["Nothing tests how far the two crystals would react in time, or whether this interface could be grown. Other faces, endings or oxygen contents can give very different values."], "substrate": {"formula": "Ta3AlC2", "space_group": "P6_3/mmc", "lattice_lengths_A": [3.081, 3.081, 19.154], "face": "(0001)", "cells_in_the_ending": 1, "outer_planes_before_relaxing": "Ta, C at 1.3 Å, Ta at 2.6 Å", "on_the_relaxed_bare_face": "each element's outermost atom lies at a depth of 0.0 Å for Ta, 1.2 Å for C and 7.3 Å for Al", "bare_work_function_eV": 5.04}, "film": {"formula": "ZrN", "space_group": "Fm-3m", "lattice_lengths_A": [4.58, 4.58, 4.58], "face": "(100)", "cells_in_the_ending": 1, "outer_planes_before_relaxing": "ZrN, ZrN at 2.3 Å", "on_the_relaxed_bare_face": "each element's outermost atom lies at a depth of 0.0 Å for N and 0.2 Å for Zr", "note": "The lattice lengths are the unstrained crystal's, and the bare levels the strained film's.", "bare_work_function_eV": 2.1}, "fit": "5 cells of ZrN(100) on 6 of Ta₃AlC₂(0001), with [011] along [11-20], in 49.3 Å² and 132 atoms; the film is strained by −1.1% and −4.9% in the plane and +1.0% along its normal", "values": {"work_of_separation_J_per_m2": 2.88, "shortest_distance_across_A": 2.76, "contact_potential_eV": -2.95}, "standard_errors": {}, "definitions": {"work_of_separation_J_per_m2": "The energy to part the interface into two relaxed slabs, with the film still strained.", "shortest_distance_across_A": "The shortest distance between an atom of the substrate and one of the film.", "contact_potential_eV": "The film's work function less the substrate's, on the bare faces that join."}, "search": ["the learned potential PET-MAD, with D3's dispersion, relaxed 32 placings of 2 pairs of endings, and has a work of separation of 2.83 J/m² for this one", "Ta₃AlC₂ ends, before relaxing and in one cell of its face, in Ta, C at 1.3 Å, Ta at 2.6 Å", "ZrN ends, before relaxing and in one cell of its face, in ZrN, ZrN at 2.3 Å"], "other_endings": ["in the same DFT with Ta₃AlC₂ ending in Al, Ta at 2.2 Å, which ranks 0.80 J/m² behind: contact potential −2.11 eV and work of separation 2.12 J/m², with a bare work function of 4.20 eV for Ta₃AlC₂ and Zr–Al nearest across (its joined cell's furthest atom, of Zr, moved 0.37 Å)"], "bonding": "shortest distance across 2.76 Å (N–Ta, the film's atom first); contacts within 1.17 times their covalent radii and 0.7 Å of both atoms' shortest: N–Ta 2.0 per nm² at 2.76 Å, Zr–Ta 20.3 per nm² at 2.88–3.33 Å", "structure": {"cell_A": [[3.081, 0.0, 0.0], [0.0, 16.011, 0.0], [0.0, 0.0, 44.8]], "symbols": "Al Ta C Ta C Ta Al Ta C Ta C Ta Al Ta C Ta C Ta Al Ta C Ta C Ta Al Ta C Ta C Ta Al Ta C Ta C Ta Al Ta C Ta C Ta Al Ta C Ta C Ta Al Ta C Ta C Ta Al Ta C Ta C Ta Al Ta C Ta C Ta Al Ta C Ta C Ta Zr N Zr N Zr N Zr N Zr N Zr N Zr N Zr N Zr N Zr N Zr N Zr N Zr N Zr N Zr N Zr N Zr N Zr N Zr N Zr N Zr N Zr N Zr N Zr N Zr N Zr N Zr N Zr N Zr N Zr N", "substrate_atoms": 72, "positions_from_the_learned_potential_A": [[0.0, 16.0, 6.67], [3.08, 1.78, 8.86], [1.54, 0.89, 10.11], [0.0, 0.0, 11.42], [3.08, 1.78, 12.73], [1.54, 0.89, 14.0], [0.0, 0.0, 16.21], [1.54, 0.89, 18.42], [0.0, 1.78, 19.72], [0.0, 16.0, 21.08], [1.54, 0.85, 22.41], [3.08, 1.77, 23.53], [1.54, 2.66, 6.67], [1.54, 4.45, 8.86], [3.08, 3.56, 10.11], [1.54, 2.67, 11.42], [1.54, 4.45, 12.73], [3.08, 3.56, 14.0], [1.54, 2.67, 16.21], [3.08, 3.56, 18.42], [1.54, 4.43, 19.69], [1.54, 2.68, 21.05], [3.08, 3.58, 22.41], [1.53, 4.51, 23.8], [0.0, 5.33, 6.67], [3.08, 7.12, 8.86], [1.54, 6.23, 10.11], [3.08, 5.34, 11.42], [3.08, 7.12, 12.73], [1.54, 6.23, 14.0], [3.08, 5.34, 16.21], [1.54, 6.23, 18.42], [0.0, 7.07, 19.65], [0.0, 5.27, 21.05], [1.54, 6.21, 22.29], [0.0, 7.18, 23.36], [1.54, 8.0, 6.67], [1.54, 9.79, 8.86], [3.08, 8.89, 10.11], [1.54, 8.01, 11.42], [1.54, 9.78, 12.73], [0.0, 8.89, 14.0], [1.54, 8.01, 16.21], [0.0, 8.89, 18.42], [1.54, 9.77, 19.62], [1.54, 7.98, 20.89], [0.0, 8.91, 22.15], [1.54, 9.77, 23.34], [0.0, 10.67, 6.67], [3.08, 12.45, 8.86], [1.54, 11.56, 10.11], [0.0, 10.67, 11.42], [3.08, 12.45, 12.73], [1.54, 11.56, 14.0], [0.0, 10.67, 16.21], [1.54, 11.56, 18.42], [0.0, 12.49, 19.66], [0.01, 10.68, 20.89], [1.55, 11.55, 22.17], [0.0, 12.37, 23.35], [1.54, 13.34, 6.67], [1.54, 15.12, 8.86], [3.08, 14.23, 10.11], [1.54, 13.34, 11.42], [1.54, 15.12, 12.73], [0.0, 14.23, 14.0], [1.54, 13.34, 16.21], [0.0, 14.23, 18.42], [1.54, 15.15, 19.69], [1.54, 13.4, 20.98], [3.08, 14.23, 22.36], [1.53, 14.98, 23.81], [1.52, 11.31, 37.9], [3.07, 9.71, 38.13], [3.06, 12.91, 35.69], [1.52, 11.31, 35.73], [1.52, 11.31, 33.4], [3.06, 12.91, 33.4], [3.06, 12.91, 31.08], [1.52, 11.31, 31.08], [1.52, 11.31, 28.73], [3.06, 12.92, 28.69], [3.05, 12.93, 26.22], [1.52, 11.28, 26.61], [1.52, 8.11, 37.9], [3.07, 6.51, 38.13], [3.06, 9.71, 35.69], [1.52, 8.11, 35.73], [1.52, 8.11, 33.4], [3.06, 9.71, 33.4], [3.06, 9.71, 31.08], [1.52, 8.11, 31.08], [1.52, 8.11, 28.73], [3.06, 9.71, 28.78], [3.07, 9.7, 26.11], [1.52, 8.13, 26.64], [1.52, 4.91, 37.9], [3.07, 3.31, 38.13], [3.06, 6.51, 35.69], [1.52, 4.91, 35.73], [1.52, 4.91, 33.4], [3.06, 6.51, 33.4], [3.06, 6.51, 31.08], [1.52, 4.91, 31.08], [1.52, 4.92, 28.75], [3.06, 6.51, 28.71], [3.06, 6.5, 26.2], [1.52, 4.88, 26.27], [1.52, 1.71, 37.9], [3.07, 0.1, 38.13], [3.06, 3.3, 35.69], [1.52, 1.7, 35.73], [1.52, 1.71, 33.4], [3.06, 3.31, 33.4], [3.06, 3.31, 31.08], [1.52, 1.71, 31.08], [1.52, 1.71, 28.8], [3.06, 3.32, 28.72], [3.06, 3.27, 26.33], [1.52, 1.71, 26.64], [1.52, 14.51, 37.9], [3.07, 12.91, 38.13], [3.06, 0.1, 35.69], [1.52, 14.51, 35.73], [1.52, 14.51, 33.4], [3.06, 0.1, 33.4], [3.06, 0.1, 31.08], [1.52, 14.51, 31.08], [1.52, 14.51, 28.74], [3.06, 0.1, 28.72], [3.06, 0.16, 26.31], [1.52, 14.55, 26.3]], "relaxed_positions_A": [[0.0, 16.0, 6.67], [3.08, 1.78, 8.86], [1.54, 0.89, 10.11], [0.0, 0.0, 11.42], [3.08, 1.78, 12.73], [1.54, 0.89, 14.0], [0.0, 0.0, 16.21], [1.54, 0.89, 18.42], [-0.0, 1.79, 19.71], [-0.0, 16.03, 21.06], [1.54, 0.89, 22.38], [3.07, 1.79, 23.58], [1.54, 2.66, 6.67], [1.54, 4.45, 8.86], [3.08, 3.56, 10.11], [1.54, 2.67, 11.42], [1.54, 4.45, 12.73], [3.08, 3.56, 14.0], [1.54, 2.67, 16.21], [3.08, 3.56, 18.42], [1.54, 4.45, 19.7], [1.54, 2.69, 21.03], [3.07, 3.6, 22.39], [1.52, 4.53, 23.7], [0.0, 5.33, 6.67], [3.08, 7.12, 8.86], [1.54, 6.23, 10.11], [3.08, 5.34, 11.42], [3.08, 7.12, 12.73], [1.54, 6.23, 14.0], [3.08, 5.34, 16.21], [1.54, 6.23, 18.42], [0.0, 7.11, 19.67], [-0.0, 5.33, 21.03], [1.54, 6.24, 22.31], [0.0, 7.2, 23.46], [1.54, 8.0, 6.67], [1.54, 9.79, 8.86], [3.08, 8.89, 10.11], [1.54, 8.01, 11.42], [1.54, 9.78, 12.73], [0.0, 8.89, 14.0], [1.54, 8.01, 16.21], [0.0, 8.89, 18.42], [1.54, 9.79, 19.65], [1.54, 8.01, 20.95], [0.01, 8.93, 22.21], [1.55, 9.8, 23.44], [0.0, 10.67, 6.67], [3.08, 12.45, 8.86], [1.54, 11.56, 10.11], [0.0, 10.67, 11.42], [3.08, 12.45, 12.73], [1.54, 11.56, 14.0], [0.0, 10.67, 16.21], [1.54, 11.56, 18.42], [0.0, 12.48, 19.66], [0.0, 10.69, 20.93], [1.55, 11.56, 22.25], [0.01, 12.45, 23.42], [1.54, 13.34, 6.67], [1.54, 15.12, 8.86], [3.08, 14.23, 10.11], [1.54, 13.34, 11.42], [1.54, 15.12, 12.73], [0.0, 14.23, 14.0], [1.54, 13.34, 16.21], [0.0, 14.23, 18.42], [1.54, 15.15, 19.69], [1.54, 13.38, 20.97], [3.07, 14.25, 22.32], [1.52, 15.07, 23.68], [1.47, 11.35, 37.99], [3.01, 9.74, 38.22], [3.01, 12.94, 35.78], [1.47, 11.34, 35.81], [1.47, 11.35, 33.48], [3.01, 12.95, 33.48], [3.01, 12.95, 31.17], [1.47, 11.35, 31.17], [1.47, 11.35, 28.8], [3.01, 12.96, 28.77], [2.98, 12.98, 26.25], [1.46, 11.36, 26.67], [1.47, 8.14, 37.99], [3.01, 6.54, 38.22], [3.01, 9.74, 35.78], [1.47, 8.14, 35.81], [1.47, 8.14, 33.48], [3.01, 9.74, 33.48], [3.01, 9.74, 31.17], [1.47, 8.14, 31.17], [1.47, 8.14, 28.8], [3.01, 9.74, 28.81], [3.02, 9.74, 26.22], [1.47, 8.13, 26.67], [1.47, 4.94, 37.99], [3.01, 3.34, 38.22], [3.01, 6.54, 35.78], [1.47, 4.94, 35.81], [1.47, 4.94, 33.48], [3.01, 6.54, 33.48], [3.01, 6.54, 31.17], [1.47, 4.94, 31.17], [1.47, 4.94, 28.84], [3.01, 6.54, 28.76], [3.0, 6.51, 26.28], [1.47, 4.89, 26.44], [1.47, 1.74, 37.99], [3.01, 0.14, 38.22], [3.01, 3.34, 35.78], [1.47, 1.74, 35.81], [1.47, 1.74, 33.48], [3.01, 3.34, 33.48], [3.01, 3.34, 31.17], [1.47, 1.74, 31.17], [1.47, 1.74, 28.86], [3.01, 3.34, 28.78], [3.02, 3.28, 26.36], [1.48, 1.74, 26.73], [1.47, 14.55, 37.99], [3.01, 12.95, 38.22], [3.01, 0.14, 35.78], [1.47, 14.55, 35.81], [1.47, 14.55, 33.48], [3.01, 0.14, 33.48], [3.01, 0.14, 31.17], [1.47, 14.55, 31.17], [1.47, 14.55, 28.82], [3.01, 0.13, 28.78], [3.02, 0.21, 26.29], [1.47, 14.59, 26.46]], "largest_force_eV_per_A": 0.054}, "run_times": ["structure search with the learned potential PET-MAD and D3 (132 atoms): 252 s on 16 vCPUs (Intel Xeon).", "r²SCAN+rVV10 relaxation of a slab in our DFT code, 5 runs (60 to 132 atoms): 122 to 979 s each on 16 vCPUs (AMD EPYC, Intel Xeon).", "r²SCAN+rVV10 single point of a slab in our DFT code, 5 runs (60 to 132 atoms): 64 to 522 s each on 16 vCPUs (Intel Xeon)."]}